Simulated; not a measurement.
{"formula": "SrN", "space_group": "C2/m", "property": "altermagnetism and spin splitting", "method": {"name": "r²SCAN", "program": "dft", "known_error": "Its classing of a given order agreed with a second analysis for all 137 antiferromagnets in our tests, so it is as sure as the calculated order and structure."}, "notes": ["The remaining notes are on the crystal's structure and ground state.", "r²SCAN can choose the wrong magnetic order, or give one to a crystal that really has none."], "caution": "The crystal's structure or ground state is in some doubt; see the notes after the results.", "values": {"is_altermagnet": false, "largest_spin_moment_within_a_sphere_μB": 0.25}, "structure": {"cell": {"a": 13.495, "b": 3.79, "c": 6.704, "beta": 94.39}, "sites": [["Sr", "4i", 0.144, 0, 0.4114], ["Sr", "4i", 0.3459, 0, 0.1121], ["N", "4i", 0.2545, 0, 0.7515], ["N", "4i", 0.4781, 0, 0.4156]], "relaxed_in": "r²SCAN", "starting_structure": "a measured one from the Crystallography Open Database"}, "ground_state": {"method": "r²SCAN", "program": "dft", "energy_above_hull_meV_per_atom": 0, "magnetic_order": "antiferromagnetic"}, "notes_on_the_results": {"notes": ["In the calculated order, spins are parallel out to 1.24 Å, and opposed in all of the N2–N2 pairs at 3.79 Å and in all at 3.99 Å. An element's sites are numbered as they come in the structure. The real crystal's pattern can be another.", "It isn't an altermagnet, since a translation takes one spin's atoms to the other's, which makes the two spins' bands the same at every k-point. None of the orders that were searched is one.", "The remaining notes are on the crystal's structure and ground state.", "Where a spin is spread over several atoms, as here, the gap in r²SCAN was typically about half of HSE06's in our tests."]}}